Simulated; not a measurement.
{"formula": "Mg2ScTaO6", "space_group": "R3", "property": "surface energy and band edges", "of": {"face": "(1 1 -2 0)", "terminations": ["O, with 2 O at 0.30 Å beneath it as cut", "O, with O at 0.09 Å and O at 0.26 Å beneath it as cut"]}, "method": {"name": "r²SCAN on a slab, with HSE06 for the band edges that are marked so", "program": "dft", "known_error": "In our tests on ten faces, ionisation energies were on average 0.4 eV off in HSE06 and 0.8 in r²SCAN, and up to 1.1 and 1.7 too low (MgO), and seven faces' affinities 0.3 and 0.4 eV off on average, and up to 0.9 and 1.2; the surface energy is untested."}, "notes": ["The band edges are the crystal's own, and leave out the face's states in the gap, which either side may hold.", "The slab's two sides differ, so its energy and stress are their means, and any pair of numbers is in the order of the terminations.", "The slab is bare and stoichiometric. A learned potential (PET-OMat) chose its cut and starting positions, from which r²SCAN relaxed it, with its middle held. A reconstruction may have been missed.", "The remaining notes are on the crystal's structure and ground state.", "In a wide-gap oxide of Ti, V, Nb, Ta, Mo or W, the gap in r²SCAN is typically 0 to 15% below the measured edge of absorption, by our tests.", "With spin–orbit coupling a gap in r²SCAN is usually too narrow, so it needn't be nearer the real one than the gap without."], "caution": "Some of these results are doubtful; see the notes after them.", "structure": {"cell": {"a": 5.201, "c": 14.052}, "sites": [["Mg", "3a", 0, 0, 0], ["Mg", "3a", 0, 0, 0.499], ["Sc", "3a", 0, 0, 0.7123], ["Ta", "3a", 0, 0, 0.2074], ["O", "9b", 0.0327, 0.3444, 0.2715], ["O", "9b", 0.0408, 0.6709, 0.7756]], "relaxed_in": "r²SCAN", "starting_structure": "a calculated one from the Alexandria database", "slab": {"atoms": 60, "thickness_A": 15.6, "surface_cell": {"a": 5.56, "b": 7.62, "gamma": 84.7}}}, "values": {"mean_surface_energy_J_per_m2": 1.63, "ionisation_energy_eV": [7.32, 7.46], "electron_affinity_eV": [2.38, 2.52], "ionisation_energy_hse06_eV": [8.06, 8.21], "electron_affinity_hse06_eV": [1.95, 2.09], "filled_surface_states_above_valence_top_eV": 0.58, "mean_tensile_surface_stress_averaged_over_directions_N_per_m": 1.0, "outer_atoms_move_out_from_slab_middle_A": [{"O": -0.19}, {"O": -0.09}]}, "ground_state": {"method": "r²SCAN", "program": "dft", "energy_above_hull_meV_per_atom": 15, "magnetic_order": "none"}, "notes_on_the_results": {"notes": ["Those differ slightly, which adds to the error of any difference between the runs, and can by itself fail a check.", "Relaxing forms new Mg–O bonds of 1.99 Å in place of severed ones.", "The cut breaks 9.5 Mg–O (2.02 to 2.20 Å), 4.7 Sc–O (2.03 to 2.22 Å) and 4.7 Ta–O (1.93 to 2.06 Å) bonds per nm², for the two new faces together.", "The values leave out spin–orbit coupling, which takes the crystal's gap from 4.94 to 4.83 eV, and can move both band edges."]}, "run_times": {"this_property": ["The learned potential PET-OMat, first guess at the structure, which DFT may not use (10 atoms): 10 s on 4 vCPUs (AMD EPYC).", "The learned potential PET-OMat, screening and relaxations of candidate slabs, 6 runs (at most 128 atoms): from 1.7 min (1 face) to 9.6 min (14 faces) on 16 vCPUs (AMD EPYC), summing to 22 min.", "r²SCAN single point, 2 runs (50 atoms, cell with vacuum): 34 s (16 k-points) and 1.8 min (121 k-points) on 16 vCPUs (AMD EPYC).", "r²SCAN single point, 8 runs: from 9 s (10 atoms, 96 k-points) to 40 s (40 atoms, 6 k-points, cell with vacuum) on 4 vCPUs (Intel Xeon), summing to 2.2 min.", "r²SCAN single point, 19 runs: from 15 s (40 atoms, 12 k-points, cell with vacuum) to 5.9 min (100 atoms, 64 k-points, cell with vacuum) on 16 vCPUs, summing to 26 min.", "r²SCAN relaxation in a fixed cell, 2 runs (9 k-points, cell with vacuum): 17 s (40 atoms, 5 steps) and 41 s (60 atoms, 7 steps) on 16 vCPUs (AMD EPYC).", "r²SCAN single point with band energies (60 atoms, 12 k-points, bands at 29 k-points, cell with vacuum): 69 s on 16 vCPUs (Intel Xeon).", "r²SCAN single point with band energies (10 atoms, 4×4×4 k-mesh, bands at 1 k-point): 6 s on 4 vCPUs (Intel Xeon).", "HSE06 single point with band energies (10 atoms, 4×4×4 k-mesh, bands at 5 k-points): 14 s on 16 vCPUs (AMD EPYC).", "HSE06 single point (40 atoms, 6 k-points, cell with vacuum): 50 s on 16 vCPUs (AMD EPYC).", "Together these used 15 vCPU-hours.", "These runs were for 8 cuts of its faces together."]}}